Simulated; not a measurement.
{"formula": "LiHoSe2", "space_group": "R-3m", "property": "infrared spectrum", "method": {"name": "r²SCAN, from the harmonic vibrations at Γ and the Born charges", "program": "our DFT code", "known_error": "In our tests of r²SCAN on 200 measured infrared and Raman lines of 41 crystals, half of the frequencies were within 1.6% and nine in ten within 7%, soft ones worst, but no intensity was compared with a measurement; none of those tests used our PAW files with 4f in the core."}, "notes": ["By symmetry, the optical modes are A1g + Eg, seen in Raman spectra alone; and 2A2u + 2Eu, seen in infrared spectra alone.", "Only a few kinds of bond are examined in naming a mode's motion, so it may also stretch others.", "The lines are at their harmonic, transverse frequencies. Stability away from Γ wasn't calculated. Intensities are areas, averaged over directions and for a mole of the formula as it's written. A relative one has the largest as 100, and is null where symmetry forbids the line. Brackets give the direction of the field that is absorbed. Only the main shares of the kinetic energy are given.", "The remaining notes are on the crystal's structure and ground state.", "Ho is calculated as trivalent, with its 4f electrons held in the core, so their moment and levels are left out. Its PAW file is pslibrary's, regenerated with an added f projector that was set by agreement with VASP.", "The gap in r²SCAN is typically 20 to 30% too narrow, by our tests."], "caution": "The crystal's structure or ground state is in some doubt; see the notes after the results.", "values": {"infrared_active_lines": 4, "strongest_line_cm-1": 153, "its_intensity_km_per_mol": 827, "total_intensity_km_per_mol": 1578, "highest_polar_longitudinal_frequency_cm-1": 316, "lines": [{"frequency_cm-1": 118, "symmetry": "Eu (⊥ c)", "relative_intensity": 23, "raman_active": false, "kinetic_energy": "Ho 47%, Se 39%", "motion": "stretches Ho–Se"}, {"frequency_cm-1": 132, "symmetry": "Eg", "relative_intensity": null, "raman_active": true, "kinetic_energy": "Se 100%"}, {"frequency_cm-1": 146, "symmetry": "A2u (∥ c)", "relative_intensity": 46, "raman_active": false, "kinetic_energy": "Se 46%, Ho 33%, Li 21%", "motion": "stretches Ho–Se"}, {"frequency_cm-1": 153, "symmetry": "Eu (⊥ c)", "relative_intensity": 100, "raman_active": false, "kinetic_energy": "Li 83%"}, {"frequency_cm-1": 173, "symmetry": "A1g", "relative_intensity": null, "raman_active": true, "kinetic_energy": "Se 100%"}, {"frequency_cm-1": 251, "symmetry": "A2u (∥ c)", "relative_intensity": 22, "raman_active": false, "kinetic_energy": "Li 77%, Ho 17%"}]}, "structure": {"cell": {"a": 4.036, "c": 19.444}, "sites": [["Li", "3a", 0, 0, 0], ["Ho", "3b", 0, 0, 0.5], ["Se", "6c", 0, 0, 0.2501]], "relaxed_in": "r²SCAN", "starting_structure": "a calculated one from the Materials Project"}, "ground_state": {"method": "r²SCAN", "program": "our DFT code", "energy_above_hull_meV_per_atom": 0, "magnetic_order_without_4f_moments": "none"}, "notes_on_the_results": {"notes": ["The Born charges, as means over directions and each element's atoms, are 1.42 for Li, 3.56 for Ho and −2.49 for Se. A line's dipole needn't follow from the mean Born charges, since their principal values run from 2.27 to 4.21 for Ho.", "The remaining notes are on the crystal's structure and ground state.", "Learned potentials relaxed some other structures of this formula and put them higher, and DFT didn't calculate them, so one may still be lower."]}, "run_times": {"this_property": ["Our DFT code, r²SCAN DFPT Γ-point phonons, permittivity and Born charges with their ground state (4 atoms, 108 k-points, 864-point k-mesh for the field's response in a reduced basis, 1,176-point k-mesh for the sum of the electric susceptibility): 4.2 min on 4 vCPUs (AMD EPYC)."]}}